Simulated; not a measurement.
{"property": "XPS core-level shifts at a defect", "host": "hexagonal La₂O₃", "formula": "La2O3", "space_group": "P-3m1", "defect": "Al on a site of La next to Sr on a site of La", "symbol": "Al_La–Sr_La(-1)", "charge": -1, "series": ["Core-level shifts of Sr in hexagonal La₂O₃", "Core-level shifts of Al in hexagonal La₂O₃", "Core-level shifts of the host's atoms around a guest on a site of La next to Sr on a site of La in hexagonal La₂O₃"], "method": "Every value is calculated by DFT, and not measured, in the plane-wave PAW program VASP 6.6.1. The cell has 120 sites, on a lattice from r²SCAN in our DFT code, with one mean-value k-point, a cutoff of 410 eV and the PAW files Al_GW, La, O and Sr_sv. The start is the lowest state of this charge in an earlier search of many sites, shapes and spins, in r²SCAN and HSE06. Its relaxation is in the meta-GGA r²SCAN, as a closed shell. That state's bonds, charges and core levels are used to choose at most three atoms, within 5.5 Å of the defect. On that structure, r²SCAN, the screened hybrid HSE06 and the GGA PBEsol give each one's binding energy as the difference of two total energies (ΔSCF), without and with a whole core hole. Its electron leaves the cell, the valence electrons relax, and the atoms and the other core electrons are held. The hole has no spin, and there is no spin–orbit coupling. Such an energy holds a constant of the PAW file, so only its shift is given, from a reference in the same supercell. Our own code aligns each cell with the perfect one by its far atoms' core levels, and takes out the potential of a charged defect's images, as Kumagai and Oba's point charges (Phys. Rev. B 89, 195205) in the crystal's calculated static permittivity. Bader charges are from critic2, with the smooth valence density summed in the whole density's basins, so they can differ from all-electron ones. The warm-ups start from neutral atoms' density, which in a charged cell draws a harmless warning from VASP's mixer (BRMIX).", "definitions": "A positive shift is to a higher binding energy. It's that between two peaks of one sample, with one Fermi level, in the limit of few defects. A defect that moves the Fermi level also moves all the peaks together, which isn't counted. A charged defect's own potential is counted, with no screening by free carriers or by a nearby defect of the other sign. The initial-state part is from the Kohn–Sham core level in the ground state, and the screening part is the rest, which is negative where the electrons screen the hole better than at the reference. The final state is the one that an SCF with a closed shell reached, and there are no satellites, widths or intensities. Few atoms lie beside a dilute defect, so a shift doesn't show that its peak could be seen. A small v is a vacancy.", "lab_check": "This method missed its lab check, whose mark was a mean miss of 25%. On 36 shifts of a host's atom with one or two known bonds changed, r²SCAN's mean miss was 0.63 eV, or 56% of the measured shifts' mean size (59% in HSE06 and 52% in PBEsol). Of the 34 that were measured at 0.3 eV or more, it gave 33 the right sign and 1 almost no shift, but it gave the smaller shift of Si–H in silicon the wrong sign. All are lines of O, C, Si, Ge or As, so no metal's line was checked, and none was measured at a lone defect in a bulk crystal. They are of the same bond at a surface, at an interface or in a film, where its strain, screening and charge differ. Our shift was too large in 13 of the 14 where our defect was charged (mostly O–H), and too small in 15 of the 22 where it was neutral. On 6 shifts between two forms of a guest, mostly in heavily doped or implanted samples, r²SCAN's mean miss was 2.55 eV (89%), with every sign right. Most of that miss is from two shifts in SiO₂ between forms of opposite charge, which it made about 2.5 times too large.", "known_error": "In our tests in r²SCAN, a cell about twice as large moved 35 shifts at 16 charged defects by a mean 0.02 eV (1.5% of their mean size) and at most 0.08, and 12 shifts at 6 neutral ones by a mean 0.04 eV (6%) and at most 0.15, at a deep defect in silicon. A cutoff of 600 eV with harder PAW files for the light elements moved 20 shifts by a mean 0.01 eV (0.7%). Like atoms' core levels in the perfect cells differ by up to 0.04 eV, and mostly by under 0.01, so a shift of under 0.1 eV means little. Searching 61 defects again, with three times the random moves, found a lower state at 7 of their 183 stable charges (4%).", "notes": ["In our tests on a few gas molecules, the frozen core of this PAW file for Al put two Al 2p shifts a mean 0.15 eV (12%) off all-electron ΔSCF's in PySCF."], "lines": [{"line": "Sr 3d", "atom": "Sr1", "which": "the defect's own Sr", "neighbours_in_r²SCAN": "7 O at 2.40 to 2.83 Å", "Bader_charge_in_r²SCAN_e": 1.57, "against": "the line of Sr_La(-1) in the same crystal", "shift_eV": {"r²SCAN": 0.05, "HSE06": 0.06, "PBEsol": 0.04}, "agreement_between_methods": "The three methods agree that it's within 0.1 eV of zero. They span 0.02 eV.", "parts_in_r²SCAN_eV": {"initial_state": 0.05, "screening": 0.0}, "alignment_and_images_included_in_r²SCAN_eV": -0.11, "reference_sites_in_r²SCAN": [{"neighbours": "7 O at 2.44 to 2.85 Å", "Bader_charge_e": 1.57}]}, {"line": "Al 2p", "atom": "Al2", "which": "the defect's own Al", "neighbours_in_r²SCAN": "4 O at 1.79 to 1.81 Å", "Bader_charge_in_r²SCAN_e": 2.45, "against": "the line of Al_La(0) in the same crystal", "shift_eV": {"r²SCAN": -0.16, "HSE06": -0.17, "PBEsol": -0.16}, "agreement_between_methods": "The three methods agree on the sign. They span 0.01 eV, or 6% of their mean size.", "parts_in_r²SCAN_eV": {"initial_state": -0.16, "screening": 0.0}, "alignment_and_images_included_in_r²SCAN_eV": -0.17, "reference_sites_in_r²SCAN": [{"neighbours": "4 O at 1.79 to 1.82 Å", "Bader_charge_e": 2.45}]}, {"line": "O 1s", "atom": "O3", "which": "the O whose bonds the defect changes most, or one of several such, which is on or near a site of its own, 1.8 Å from the nearest part of the defect", "neighbours_in_r²SCAN": "1 Al at 1.79 Å, 2 La at 2.49 to 2.50 Å and 1 Sr at 2.79 Å", "Bader_charge_in_r²SCAN_e": -1.54, "against": "the line of O on the same kind of site in the perfect crystal", "shift_eV": {"r²SCAN": 0.2, "HSE06": 0.17, "PBEsol": 0.12}, "shift_from_the_mean_line_of_all_its_sites_eV": {"r²SCAN": 0.33, "HSE06": 0.3, "PBEsol": 0.25}, "agreement_between_methods": "The three methods agree on the sign. They span 0.08 eV, or 49% of their mean size.", "parts_in_r²SCAN_eV": {"initial_state": -0.15, "screening": 0.35}, "alignment_and_images_included_in_r²SCAN_eV": -0.32, "reference_sites_in_r²SCAN": [{"share": 0.33, "neighbours": "6 La at 2.73 Å", "Bader_charge_e": -1.44, "shift_from_the_mean_eV": -0.26}, {"is_this_atom's": true, "share": 0.67, "neighbours": "4 La at 2.37 to 2.45 Å", "Bader_charge_e": -1.36, "shift_from_the_mean_eV": 0.13}]}], "structure_in_r²SCAN": {"shape": "One Sr lies on a 7-fold site of La, with 7 O at 2.40 to 2.83 Å. One Al lies 0.87 Å from a 7-fold site of La, with 4 O at 1.79 to 1.81 Å. Those two atoms are 3.32 Å apart.", "largest_force_eV_per_Å": 0.04, "nearest_and_most_shifted_atoms": {"columns": "atom, x, y and z (Å from the defect's middle), Bader charge (e), and initial-state shift (eV; Al 2p, La 3d, O 1s and Sr 3d) from its own site in the perfect crystal, or for one of the defect's own atoms from its reference", "rows": ["Sr1 -0.997 0.572 -1.199 +1.57 +0.05", "Al2 0.997 -0.572 1.199 +2.45 -0.16", "O3 -0.523 0.306 1.539 -1.54 -0.15", "O4 1.004 -2.359 1.439 -1.53 -0.02", "O5 2.548 0.319 1.443 -1.53 +0.00", "O6 1.021 -0.581 -0.607 -1.50 -0.13", "O7 -2.918 -0.596 -0.329 -1.38 -0.25", "O8 -0.947 2.832 -0.355 -1.39 -0.24", "O9 -3.037 1.721 -2.566 -1.45 -0.20", "O10 -1.023 -1.853 -2.620 -1.44 -0.20", "O11 1.093 1.802 -2.663 -1.44 -0.15", "La12 2.983 0.571 -1.153 +2.08 -0.08", "La13 0.990 -2.854 -1.164 +2.08 -0.07", "O14 -0.980 0.550 -4.654 -1.37 -0.05", "O15 3.273 -1.886 3.667 -1.41 -0.38", "O16 1.039 2.057 3.676 -1.41 -0.41", "O17 -1.235 -1.927 3.696 -1.41 -0.40", "La18 -0.972 -3.978 -4.087 +2.08 -0.20"]}, "references": {"Al_La(0)": "One Al lies 0.88 Å from a 7-fold site of La, with 4 O at 1.79 to 1.82 Å.", "Sr_La(-1)": "One Sr lies on a 7-fold site of La, with 7 O at 2.44 to 2.85 Å."}, "primitive_cell_Å": ["3.9352 0.0000 0.0000", "-1.9676 3.4080 0.0000", "0.0000 0.0000 6.1270"], "supercell_matrix": [[2, 4, 0], [2, -2, 0], [-1, -2, -2]], "nearest_image_Å": 13.6}, "run_times": ["r²SCAN relaxation in VASP, with core levels and a triplet's single point, 3 runs (120 atoms): 2,129 to 5,527 s each on 16 vCPUs (AMD EPYC).", "r²SCAN relaxation of the perfect cell in VASP, with core levels (120 atoms): 1,021 s on 16 vCPUs (AMD EPYC).", "r²SCAN single point in VASP, and its Bader charges in critic2, 4 runs (120 atoms): 481 to 1,918 s each on 16 vCPUs (AMD EPYC, Intel Xeon).", "r²SCAN single points without a core hole and with each, in VASP, from a semilocal warm-up, 4 runs (120 atoms): 1,862 to 3,500 s each on 16 vCPUs (AMD EPYC, Intel Xeon).", "HSE06 single point without a core hole, in VASP, from a semilocal warm-up, 4 runs (120 atoms): 1,657 to 2,215 s each on 16 vCPUs (AMD EPYC, Intel Xeon).", "HSE06 single point with a core hole, in VASP, from a semilocal warm-up, 7 runs (120 atoms): 1,027 to 2,911 s each on 16 vCPUs (AMD EPYC, Intel Xeon).", "PBEsol single points without a core hole and with each, in VASP, from a semilocal warm-up, 4 runs (120 atoms): 328 to 1,007 s each on 16 vCPUs (AMD EPYC, Intel Xeon).", "PBEsol single point without a core hole, in VASP, from a semilocal warm-up (120 atoms): 292 s on 16 vCPUs (AMD EPYC)."]}